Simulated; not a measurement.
{"series": "Crystals in Pnma with 4+4 Rh and 4 X in the primitive cell: Hall coefficients", "what_changes": "the element X, and at times its site or the structure's type", "about": "These values are gathered from the members' own records, and the series may have further members that aren't given here. A pair of members is compared in the methods that have both. The methods disagree on it if two put it in opposite orders, each by more than any stated margin, and it's otherwise too close to tell if one is within that margin. Signs are counted likewise. A percentage is null where the mean size is within the margin. Agreement between methods doesn't show that they're right.", "quantities": [{"quantity": "the mean weak-field Hall coefficient at 295 K, for equal mean free paths, in 1e-10 m³/C", "methods_and_checks": ["Plane-wave PAW DFT, on perfect crystals at zero pressure, some of which may really be disordered, or stable only at another pressure or temperature. The main method is r²SCAN. Every method takes the main one's 0 K lattice. The transport is semiclassical, and the scattering isn't calculated: all states are assumed to have equal paths. The mean is a third of the Hall tensor's trace, and is negative for electrons. Our Hall coefficients missed their lab check, which was fixed beforehand for equal paths. In 15 nonmagnetic compounds at room temperature, two of them silicides and none an aluminide, the main method's differed from the measured ones by a median 59%, with one sign wrong, and 5 of 14 elements' signs were wrong too. For equal times the compounds' differed by 57%, with no sign wrong. With the phonons' own scattering they differed by 39%, with no sign wrong, in the 14 that gave a value. Most of the measurements are of films or were read off figures, and three doubtful ones were left out. Other studies of three of our worst misses, which we looked for only afterwards, differ from those used by up to tenfold and lie nearer to ours, so these figures may overstate our errors up to twofold."], "members": [{"member": "Rh2B (Pnma)", "note": "In HSE06 the program warned of a possible lower state, with a gap or unpaired spins, though true metals can get that warning too. None was searched for. For a field along at least one axis, the Hall coefficient's sign depends on the scattering. In r²SCAN its bands' parts of the mean Hall coefficient for equal paths nearly cancel, so unequal scattering could change even its sign.", "r²SCAN": -0.346, "PBEsol": -0.152, "LAK": -0.529, "HSE06": -1.24, "r²SCAN with spin–orbit coupling": -0.728}, {"member": "Rh2Si (Pnma)", "note": "In HSE06 the program warned of a possible lower state, with a gap or unpaired spins, though true metals can get that warning too. None was searched for. In r²SCAN its bands' parts of the mean Hall coefficient for equal paths nearly cancel, so unequal scattering could change even its sign.", "r²SCAN": -1.69, "PBEsol": -1.74, "LAK": -1.63, "HSE06": -2.02, "r²SCAN with spin–orbit coupling": -1.72}, {"member": "Rh2Ge (Pnma)", "note": "In HSE06 the program warned of a possible lower state, with a gap or unpaired spins, though true metals can get that warning too. None was searched for. In r²SCAN its bands' parts of the mean Hall coefficient for equal paths nearly cancel, so unequal scattering could change even its sign.", "r²SCAN": -1.31, "PBEsol": -1.19, "LAK": -1.37, "HSE06": -0.361, "r²SCAN with spin–orbit coupling": -1.22}, {"member": "Rh2Sb (Pnma)", "note": "In HSE06 the program warned of a possible lower state, with a gap or unpaired spins, though true metals can get that warning too. None was searched for.", "r²SCAN": 4.1, "PBEsol": 4.25, "LAK": 3.68, "HSE06": 4.87, "r²SCAN with spin–orbit coupling": 4.4}, {"member": "TaRh2 (Pnma)", "note": "In HSE06 the program warned of a possible lower state, with a gap or unpaired spins, though true metals can get that warning too. None was searched for.", "r²SCAN": 7.43, "PBEsol": 6.97, "LAK": 9.46, "HSE06": 8.87, "r²SCAN with spin–orbit coupling": 7.73}], "agreement": {"margin": 0.05, "all methods": {"on_each_member's_sign": {"agree": 5, "disagree": 0}, "on_each_pair's_order": {"agree": 9, "disagree": 1}}, "PBEsol against r²SCAN": {"on_each_member's_sign": {"agree": 5, "disagree": 0}, "on_each_pair's_order": {"agree": 10, "disagree": 0}, "mean_difference": -0.0092, "mean_absolute_difference_as_percent_of_the_mean_size": 6.5, "mean_absolute_difference_in_changes_between_members_as_percent_of_their_mean_size": 6.4}, "LAK against r²SCAN": {"on_each_member's_sign": {"agree": 5, "disagree": 0}, "on_each_pair's_order": {"agree": 10, "disagree": 0}, "mean_difference": 0.285, "mean_absolute_difference_as_percent_of_the_mean_size": 18.5, "mean_absolute_difference_in_changes_between_members_as_percent_of_their_mean_size": 21.7}, "HSE06 against r²SCAN": {"on_each_member's_sign": {"agree": 5, "disagree": 0}, "on_each_pair's_order": {"agree": 9, "disagree": 1}, "mean_difference": 0.387, "mean_absolute_difference_as_percent_of_the_mean_size": 29.5, "mean_absolute_difference_in_changes_between_members_as_percent_of_their_mean_size": 25.1}, "r²SCAN with spin–orbit coupling against r²SCAN": {"on_each_member's_sign": {"agree": 5, "disagree": 0}, "on_each_pair's_order": {"agree": 10, "disagree": 0}, "mean_difference": 0.0556, "mean_absolute_difference_as_percent_of_the_mean_size": 7.4, "mean_absolute_difference_in_changes_between_members_as_percent_of_their_mean_size": 7.2}}}, {"quantity": "the mean weak-field Hall coefficient at 295 K, for equal relaxation times, in 1e-10 m³/C", "methods_and_checks": ["Plane-wave PAW DFT, on perfect crystals at zero pressure, some of which may really be disordered, or stable only at another pressure or temperature. The main method is r²SCAN. Every method takes the main one's 0 K lattice. The transport is semiclassical, and the scattering isn't calculated: all states are assumed to have equal times. The mean is a third of the Hall tensor's trace, and is negative for electrons. Our Hall coefficients missed their lab check, which was fixed beforehand for equal paths. In 15 nonmagnetic compounds at room temperature, two of them silicides and none an aluminide, the main method's differed from the measured ones by a median 59%, with one sign wrong, and 5 of 14 elements' signs were wrong too. For equal times the compounds' differed by 57%, with no sign wrong. With the phonons' own scattering they differed by 39%, with no sign wrong, in the 14 that gave a value. Most of the measurements are of films or were read off figures, and three doubtful ones were left out. Other studies of three of our worst misses, which we looked for only afterwards, differ from those used by up to tenfold and lie nearer to ours, so these figures may overstate our errors up to twofold."], "members": [{"member": "Rh2B (Pnma)", "note": "In HSE06 the program warned of a possible lower state, with a gap or unpaired spins, though true metals can get that warning too. None was searched for. For a field along at least one axis, the Hall coefficient's sign depends on the scattering. In r²SCAN its bands' parts of the mean Hall coefficient for equal paths nearly cancel, so unequal scattering could change even its sign.", "r²SCAN": -0.317, "PBEsol": 0.249, "LAK": -0.782, "HSE06": -0.943, "r²SCAN with spin–orbit coupling": -0.661}, {"member": "Rh2Si (Pnma)", "note": "In HSE06 the program warned of a possible lower state, with a gap or unpaired spins, though true metals can get that warning too. None was searched for. In r²SCAN its bands' parts of the mean Hall coefficient for equal paths nearly cancel, so unequal scattering could change even its sign.", "r²SCAN": -1.59, "PBEsol": -1.5, "LAK": -1.59, "HSE06": -2.47, "r²SCAN with spin–orbit coupling": -1.92}, {"member": "Rh2Ge (Pnma)", "note": "In HSE06 the program warned of a possible lower state, with a gap or unpaired spins, though true metals can get that warning too. None was searched for. In r²SCAN its bands' parts of the mean Hall coefficient for equal paths nearly cancel, so unequal scattering could change even its sign.", "r²SCAN": -1.03, "PBEsol": -0.768, "LAK": -1.33, "HSE06": -0.8, "r²SCAN with spin–orbit coupling": -1.34}, {"member": "Rh2Sb (Pnma)", "note": "In HSE06 the program warned of a possible lower state, with a gap or unpaired spins, though true metals can get that warning too. None was searched for.", "r²SCAN": 3.8, "PBEsol": 3.92, "LAK": 3.58, "HSE06": 4.05, "r²SCAN with spin–orbit coupling": 4.19}, {"member": "TaRh2 (Pnma)", "note": "In HSE06 the program warned of a possible lower state, with a gap or unpaired spins, though true metals can get that warning too. None was searched for.", "r²SCAN": 11.7, "PBEsol": 11.4, "LAK": 13.3, "HSE06": 13.1, "r²SCAN with spin–orbit coupling": 13.9}], "agreement": {"margin": 0.05, "all methods": {"on_each_member's_sign": {"agree": 4, "disagree": 1}, "on_each_pair's_order": {"agree": 9, "disagree": 1}}, "PBEsol against r²SCAN": {"on_each_member's_sign": {"agree": 4, "disagree": 1}, "on_each_pair's_order": {"agree": 10, "disagree": 0}, "mean_difference": 0.148, "mean_absolute_difference_as_percent_of_the_mean_size": 7.3, "mean_absolute_difference_in_changes_between_members_as_percent_of_their_mean_size": 6.1}, "LAK against r²SCAN": {"on_each_member's_sign": {"agree": 5, "disagree": 0}, "on_each_pair's_order": {"agree": 10, "disagree": 0}, "mean_difference": 0.123, "mean_absolute_difference_as_percent_of_the_mean_size": 14.0, "mean_absolute_difference_in_changes_between_members_as_percent_of_their_mean_size": 14.1}, "HSE06 against r²SCAN": {"on_each_member's_sign": {"agree": 5, "disagree": 0}, "on_each_pair's_order": {"agree": 9, "disagree": 1}, "mean_difference": 0.0748, "mean_absolute_difference_as_percent_of_the_mean_size": 18.4, "mean_absolute_difference_in_changes_between_members_as_percent_of_their_mean_size": 17.3}, "r²SCAN with spin–orbit coupling against r²SCAN": {"on_each_member's_sign": {"agree": 5, "disagree": 0}, "on_each_pair's_order": {"agree": 10, "disagree": 0}, "mean_difference": 0.321, "mean_absolute_difference_as_percent_of_the_mean_size": 19.4, "mean_absolute_difference_in_changes_between_members_as_percent_of_their_mean_size": 18.5}}}, {"quantity": "the transverse magnetoresistance at 295 K, in 10 T and for a path of 10 nm, in %", "methods_and_checks": ["Plane-wave PAW DFT, on perfect crystals at zero pressure, some of which may really be disordered, or stable only at another pressure or temperature. The main method is r²SCAN. Every method takes the main one's 0 K lattice. The transport is semiclassical, and the scattering isn't calculated: all states are assumed to have equal paths. It's a mean over three axes at right angles, and has no lab check."], "members": [{"member": "Rh2B (Pnma)", "note": "In HSE06 the program warned of a possible lower state, with a gap or unpaired spins, though true metals can get that warning too. None was searched for.", "r²SCAN": 2.6, "PBEsol": 2.7, "LAK": 2.6, "HSE06": 2.2, "r²SCAN with spin–orbit coupling": 2.6}, {"member": "Rh2Si (Pnma)", "note": "In HSE06 the program warned of a possible lower state, with a gap or unpaired spins, though true metals can get that warning too. None was searched for.", "r²SCAN": 3.0, "PBEsol": 3.0, "LAK": 3.0, "HSE06": 2.9, "r²SCAN with spin–orbit coupling": 3.1}, {"member": "Rh2Ge (Pnma)", "note": "In HSE06 the program warned of a possible lower state, with a gap or unpaired spins, though true metals can get that warning too. None was searched for.", "r²SCAN": 2.7, "PBEsol": 2.8, "LAK": 2.8, "HSE06": 2.7, "r²SCAN with spin–orbit coupling": 2.8}, {"member": "Rh2Sb (Pnma)", "note": "In HSE06 the program warned of a possible lower state, with a gap or unpaired spins, though true metals can get that warning too. None was searched for.", "r²SCAN": 1.9, "PBEsol": 1.8, "LAK": 1.9, "HSE06": 2.0, "r²SCAN with spin–orbit coupling": 2.3}, {"member": "TaRh2 (Pnma)", "note": "In HSE06 the program warned of a possible lower state, with a gap or unpaired spins, though true metals can get that warning too. None was searched for.", "r²SCAN": 2.7, "PBEsol": 2.7, "LAK": 2.6, "HSE06": 3.1, "r²SCAN with spin–orbit coupling": 2.9}], "agreement": {"margin": 0.01, "all methods": {"on_each_member's_sign": {"agree": 5, "disagree": 0}, "on_each_pair's_order": {"agree": 7, "disagree": 2, "too_close_to_tell": 1}}, "PBEsol against r²SCAN": {"on_each_member's_sign": {"agree": 5, "disagree": 0}, "on_each_pair's_order": {"agree": 8, "disagree": 0, "too_close_to_tell": 2}, "mean_difference": 0.02, "mean_absolute_difference_as_percent_of_the_mean_size": 2.3, "mean_absolute_difference_in_changes_between_members_as_percent_of_their_mean_size": 21.7}, "LAK against r²SCAN": {"on_each_member's_sign": {"agree": 5, "disagree": 0}, "on_each_pair's_order": {"agree": 8, "disagree": 0, "too_close_to_tell": 2}, "mean_difference": 0.0, "mean_absolute_difference_as_percent_of_the_mean_size": 1.6, "mean_absolute_difference_in_changes_between_members_as_percent_of_their_mean_size": 17.4}, "HSE06 against r²SCAN": {"on_each_member's_sign": {"agree": 5, "disagree": 0}, "on_each_pair's_order": {"agree": 8, "disagree": 1, "too_close_to_tell": 1}, "mean_difference": 0.0, "mean_absolute_difference_as_percent_of_the_mean_size": 7.8, "mean_absolute_difference_in_changes_between_members_as_percent_of_their_mean_size": 78.3}, "r²SCAN with spin–orbit coupling against r²SCAN": {"on_each_member's_sign": {"agree": 5, "disagree": 0}, "on_each_pair's_order": {"agree": 9, "disagree": 0, "too_close_to_tell": 1}, "mean_difference": 0.16, "mean_absolute_difference_as_percent_of_the_mean_size": 6.2, "mean_absolute_difference_in_changes_between_members_as_percent_of_their_mean_size": 39.1}}}]}